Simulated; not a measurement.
{"formula": "YMg2SnN", "space_group": "P4/mmm", "property": "Mössbauer parameters", "of": {"nucleus": "119Sn"}, "method": {"name": "r²SCAN", "program": "dft", "known_error": "In our tests its isomer shifts missed 27 measured ones by 0.12 mm/s on average, and its splittings were typically a quarter off, and too large for tin(II)."}, "notes": ["The parameters are for atoms at rest. Velocities are for the γ ray of 23.87 keV. The splitting has the sign of eQVzz, for the excited level's tabulated quadrupole moment Q of −132 mb (Stone, IAEA, INDC(NDS)-0833, 2021).", "The isomer shift is against CaSnO₃ or SnO₂, from the density at the nucleus by a straight line that is fitted to the measured shifts of 27 sites. How well it ranks similar crystals hasn't been tested.", "Spin–orbit coupling is left out, which can move the gradients at and beside Sn. In our tests it moved some heavy elements' by next to nothing, and Bi's in Bi₂Se₃ by over half."], "caution": "The crystal's structure or ground state is in some doubt; see the notes after the results.", "structure": {"cell": {"a": 4.414, "c": 4.745}, "sites": [["Y", "1a", 0, 0, 0], ["Mg", "2e", 0, 0.5, 0.5], ["Sn", "1c", 0.5, 0.5, 0], ["N", "1b", 0, 0, 0.5]], "relaxed_in": "r²SCAN", "starting_structure": "a calculated one from the Alexandria database"}, "values": {"sites": {"Sn": {"isomer_shift_mm_per_s": 1.76, "quadrupole_splitting_mm_per_s": -0.71, "Vzz_1e21_V_per_m2": 8.54, "asymmetry": 0, "Vzz_axis": "along c"}}}, "ground_state": {"method": "r²SCAN", "program": "dft", "energy_above_hull_meV_per_atom": 46, "magnetic_order": "none"}, "notes_on_the_results": {"notes": ["By Löwdin's projections, Sn's valence shell holds 1.49 s and 3.91 p electrons, of which the p orbital along the axis of Vzz holds 1.40 electrons, and the two across it 1.26 each on average. These counts move charge from anions to cations, so they compare only between sites with like neighbours, and to about 0.03 electron. In our tests an imbalance of under 0.2 electron followed the gradient poorly. In a few test crystals an s electron was worth about +3.6 mm/s of shift, and a p electron −0.4.", "The remaining notes are on the crystal's structure and ground state.", "The ground state's bands, in r²SCAN, touch or overlap only slightly, and that functional can close a real gap."]}, "run_times": {"this_property": ["r²SCAN single point with electric field gradients, 2 runs (5 atoms): 16 s (2,016 k-points) and 22 s (4,056 k-points) on 4 vCPUs (AMD EPYC).", "r²SCAN single point (5 atoms, 896 k-points): 9 s on 4 vCPUs (AMD EPYC).", "Together these used 3.1 vCPU-minutes."]}}